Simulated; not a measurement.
{"formula": "InGa4", "space_group": "I4/mmm", "property": "optical response and colour of a metal", "method": {"name": "r²SCAN", "program": "dft", "known_error": "In our tests on 21 metals, its reflectance near 633 nm missed the measured one by 4 percentage points in the median, but by 19 to 28 in copper, TiN and AuAl₂, and in an earlier test by 38 in VN."}, "notes": ["The spectrum is that of independent particles, without local fields or spin–orbit coupling. The free electrons' damping isn't calculated, but taken as 0.1 eV. The transitions between bands are smeared by 0.1 eV, and their lifetimes, which would smooth peaks and dips, are left out.", "A reflectance is a flat surface's at normal incidence, and the colour is that of its mirror reflection in daylight. They and ε are means over polarisations. The film is free-standing and has that mean ε, and the sunlight is AM1.5G. The sphere is far smaller than the wavelength, and a value for a range is a mean over photon energy.", "The lowest plasmon is taken as the first energy at which ε₁ rises through zero with an ε₂ under 2, or under 5 if that zero is sharp. The strongest peak of energy loss can lie far higher. Over 8 eV ε₁ often grazes zero, so the plasmon can be many eV wide, and another zero could have counted. Its energy hasn't been tested against measurement."], "structure": {"cell": {"a": 4.253, "c": 11.28}, "sites": [["In", "2a", 0, 0, 0], ["Ga", "4d", 0, 0.5, 0.25], ["Ga", "4e", 0, 0, 0.3896]], "relaxed_in": "r²SCAN", "starting_structure": "a calculated one from the Alexandria database"}, "values": {"unscreened_plasma_energy_of_free_electrons_eV": 7.06, "least_unscreened_plasma_energy_over_polarisations_eV": 5.31, "polarisation_of_plasmon_and_onset": "across c", "lowest_plasmon_eV": 13.07, "interband_onset_eV": null, "reflectance_percent": {"450 nm": 81, "550 nm": 80, "633 nm": 79, "650 nm": 79}, "permittivity_at_633_nm": {"ε1": -34, "ε2": 48}, "interband_ε2": {"0.5 eV": 85, "0.75 eV": 59, "1 eV": 62, "1.25 eV": 63, "1.5 eV": 58, "2 eV": 45, "3 eV": 14, "5 eV": 2.3}, "plasmonic_quality_−ε1/ε2_at_633_nm": 0.7, "colour_CIELAB": {"L*": 92, "a*": 0, "b*": -1, "C*": 1}, "sunlight_absorbed_by_an_opaque_piece_percent": 22, "daylight_through_a_10_nm_film_percent": 8, "width_of_hyperbolic_range_eV": 0.0, "absorption_of_a_small_sphere_in_water_um2_per_um3": {"400 to 700 nm": 5.3, "700 to 1350 nm": 1.9}, "mean_interband_ε2_from_800_to_2500_nm": 63}, "ground_state": {"method": "r²SCAN", "program": "dft", "energy_above_hull_meV_per_atom": 51, "magnetic_order": "none"}, "notes_on_the_results": {"notes": ["The free electrons' plasma energy is 7.06 eV (7.8 across c and 5.3 along c). The plasmon is given for light polarised across c, where the crystal conducts best. With the transitions between bands, the lowest plasmon lies at 13.07 eV, where that polarisation's ε₁ rises through zero and ε₂, with the free electrons' part, is 0.10.", "For light polarised across c, the ε₂ of the transitions between bands is already over 1 at 0.3 eV, the lowest energy that is looked at, so no onset is given. A clear window, in which it stays under 1 just above the plasmon, is looked for only where the plasmon lies under 5 eV.", "At 633 nm, depending on the polarisation, it reflects 80% across c and 77% along c, a contrast of 3 points.", "The absorption of a small sphere of it in water has no strong, clear peak between 0.5 and 5 eV, but rises to 47 μm² per μm³ by 5 eV. The sphere's plasmon needs ε₁ near −3.5 and a small ε₂.", "From 0.73 eV to 1.66 eV, ε₁ is negative for one polarisation and positive for another. But to count as hyperbolic it has to be larger in size than ε₂ in both, and no such range is 0.05 eV wide. Within that stretch it comes nearest at 0.97 eV, where ε is −45 + 73i across c and 27 + 55i along c.", "The remaining notes are on the crystal's structure and ground state.", "The crystal's relaxation began in space group Fmmm with 5 atoms in the primitive cell, and ended within 0.03 Å of the higher symmetry of space group I4/mmm."]}, "run_times": {"this_property": ["r²SCAN single point with independent-particle optics (5 atoms, 576 k-points, 65 bands, k·p interpolation between the k-points): 43 s on 4 vCPUs (AMD EPYC)."]}}